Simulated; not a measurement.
{"material": "AlN with Ca on 8.33% of the cation sites and Zr on 8.33% of the cation sites, as a (0001) film at +3% biaxial strain", "wanted": "its permittivity, stiffness and piezoelectric constants", "series": ["AlN with 4 X on cation sites and 4 Zr on cation sites, in a cell of 48 formula units, as a film at +3% strain: the element X changes", "AlN with 4 Ca on cation sites and 4 X on cation sites, in a cell of 48 formula units, as a film at +3% strain: the element X changes", "AlN with 4 Ca on cation sites and 4 Zr on cation sites, in a cell of 48 formula units, as a film: the strain changes", "AlN with n Ca on cation sites and n Zr on cation sites, in a cell of 48 formula units, as a film at +3% strain: the number n changes"], "method": "Plane-wave PAW DFT in our DFT code, at 0 K, in a neutral periodic cell of 48 formula units, Al40Ca4Zr4N48, with a smooth cutoff centred at 570 eV (510 in HSE06). Structures were searched with the learned potential PET-MAD, and relaxed on the forces of r²SCAN+rVV10. The cations are in one fixed quasi-random arrangement. The film is a bulk cell with no surfaces, whose plane is held at this strain from the same composition's stress-free wurtzite phase (positive is tensile). Its height is free. Values in r²SCAN, PBEsol and LDA are each relaxed again in that functional, on its own lattice. Gaps are between the last filled and the first empty level on four k-points that include Γ, after a search for lower electronic states, and HSE06's are on the r²SCAN+rVV10 structures. Optical permittivities and Born charges are by perturbation theory, on k-points that our DFT code refines. The ions' harmonic response, the stiffness and the Berry phases are by finite differences on the k-point (¼, ¼, ¼).", "definitions": "Permittivities are relative and at fixed strain, stiffnesses are at fixed field, and piezoelectric constants are the proper ones. All are those of one domain, with no part from moving walls, hopping defects or a change of phase. Axis 3 is c, from a cation to the anion that it bonds along c, and the tensors are averaged about it. d33f = e33/C33 and e31f = e31 − e33·C13/C33 are a clamped film's, kt² = e33²/(e33² + ε₀·ε33·C33), and the sound speed is the longitudinal one at open circuit. Stiffnesses are the slopes of the stress in the strained state, and C13 is that of σ3. The effective polar frequency is that at which one vibration with all the Born charges' strength would give the ions' part of the permittivity. The shifts are means along axis 3, for a field or a strain along it, and linearity is tested only there. Coordinations are Hoppe's effective ones.", "known_errors": ["Mean errors of r²SCAN+rVV10 against measurements at room temperature, with marks that were set beforehand: undoped wurtzites' stiffness, 5% on 15 values (mark 10%); undoped wurtzites' piezoelectric constants, 17% on 6 values (mark 20%); undoped wurtzites' static permittivity, 8% on 5 values (mark 15%); AlScN's stiffness, 5% on 14 values (mark 10%) and 8% on 6 changes with doping (mark 50%); AlScN's piezoelectric constants e, 10% on 11 values (mark 20%) and 22% on 2 changes with doping (mark 50%); AlScN's piezoelectric constants d, 13% on 7 values (mark 30%); d33 in wurtzite alloys other than AlScN, 57% on 4 values (mark 30%), which misses; their gain in d33, 37% on 6 changes with doping (mark 50%); AlN alloys' coupling, 36% on 7 values (mark 30%) and 65% on 2 changes with doping (mark 50%), which misses; AlN alloys' sound speed, 6% on 5 values (mark 7%) and 20% on 3 changes with doping (mark 50%); AlN alloys' static permittivity, 19% on 8 values (mark 20%); wurtzites' optical permittivity, 12% on 11 values (mark 10%) and 37% on 5 changes with doping (mark 50%), which misses.", "For AlN and its alloys alone, the sizes were off by these amounts: static permittivity −35 to +15% (9 values); constants e −13 to +24% (14 values); constants d −22 to +28% (9 values); coupling −4 to +94% (7 values); stiffness −16 to +14% (19 values); optical permittivity −6 to −3% (3 values).", "Most alloys' measured values are films' or resonators', and laboratories differ by up to about half, so that error may not all be the method's. Strained films, GaN's piezoelectric constants and hosts other than AlN, GaN and ZnO weren't checked against measurements.", "Against denser k-meshes, in three alloys, the semilocal permittivities, stiffnesses and e33 moved by 0.2% at most, and the shears' e by under 2%.", "In 8 polar cells VASP, along our DFT code's patterns of shifts, differed on average by 12.6% in the ions' part of ε33, 1.2% in e33 and 0.3% in C33.", "In 12 nitride alloys, the standard deviation between two or three quasi-random arrangements was 0 to 8% in e33, 1 to 12% in d33f and 0 to 5% in ε33."], "phases": {"wurtzite": {"static_permittivity_33": {"r²SCAN+rVV10": 12.38, "r²SCAN": 12.36, "PBEsol": 13.52, "LDA": 13.25}, "static_permittivity_11": {"r²SCAN+rVV10": 9.6, "r²SCAN": 9.66, "PBEsol": 10.15, "LDA": 9.91}, "optical_permittivity_33": {"r²SCAN+rVV10": 4.96, "r²SCAN": 4.93, "PBEsol": 5.47, "LDA": 5.37}, "optical_permittivity_11": {"r²SCAN+rVV10": 4.75, "r²SCAN": 4.73, "PBEsol": 5.18, "LDA": 5.1}, "e33_C_per_m2": {"r²SCAN+rVV10": 2.5, "r²SCAN": 2.42, "PBEsol": 2.72, "LDA": 2.83}, "e31_C_per_m2": {"r²SCAN+rVV10": -0.48, "r²SCAN": -0.45, "PBEsol": -0.54, "LDA": -0.59}, "e15_C_per_m2": {"r²SCAN+rVV10": -0.15, "r²SCAN": -0.13, "PBEsol": -0.17, "LDA": -0.19}, "d33f_pm_per_V": {"r²SCAN+rVV10": 11.37, "r²SCAN": 10.93, "PBEsol": 14.12, "LDA": 14.22}, "e31f_C_per_m2": {"r²SCAN+rVV10": -1.74, "r²SCAN": -1.62, "PBEsol": -2.1, "LDA": -2.25}, "thickness_coupling_kt2_percent": {"r²SCAN+rVV10": 20.6, "r²SCAN": 19.5, "PBEsol": 24.3, "LDA": 25.5}, "C33_GPa": {"r²SCAN+rVV10": 220, "r²SCAN": 222, "PBEsol": 193, "LDA": 199}, "C11_GPa": {"r²SCAN+rVV10": 290, "r²SCAN": 288, "PBEsol": 273, "LDA": 288}, "C12_GPa": {"r²SCAN+rVV10": 109, "r²SCAN": 105, "PBEsol": 108, "LDA": 115}, "C13_GPa": {"r²SCAN+rVV10": 110, "r²SCAN": 108, "PBEsol": 110, "LDA": 117}, "C44_GPa": {"r²SCAN+rVV10": 113, "r²SCAN": 113, "PBEsol": 106, "LDA": 110}, "sound_speed_along_c_km_per_s": {"r²SCAN+rVV10": 9.04, "r²SCAN": 9.03, "PBEsol": 8.66, "LDA": 8.77}, "gap_eV": {"r²SCAN+rVV10": 2.59, "r²SCAN": 2.6, "PBEsol": 2.22, "LDA": 2.18, "HSE06": 3.41}, "lattice_constants_A": {"r²SCAN+rVV10": [3.303, 4.916], "r²SCAN": [3.307, 4.928], "PBEsol": [3.31, 4.901], "LDA": [3.284, 4.855]}, "what_explains_them_in_r²SCAN+rVV10": {"c_over_a": 1.488, "mean_u": 0.3983, "least_and_most_buckling_of_a_column_A": [0.16, 0.6], "volume_per_cation_site_A3": 23.22, "density_g_per_cm3": 3.392, "by_element": {"Al": {"coordination": 3.9, "bond_A": 1.926, "bader_charge_e": 2.49, "born_charge_11_33_e": [2.59, 2.77], "shift_against_N_pm_per_MV_per_cm": 0.3, "shift_against_N_pm_per_percent_of_strain": 1.27}, "Ca": {"coordination": 4.2, "bond_A": 2.293, "bader_charge_e": 1.45, "born_charge_11_33_e": [2.1, 2.35], "shift_against_N_pm_per_MV_per_cm": 0.37, "shift_against_N_pm_per_percent_of_strain": 2.19}, "Zr": {"coordination": 4.1, "bond_A": 2.096, "bader_charge_e": 2.31, "born_charge_11_33_e": [3.79, 4.38], "shift_against_N_pm_per_MV_per_cm": 0.46, "shift_against_N_pm_per_percent_of_strain": 1.89}, "N": {"coordination": 3.7, "bond_A": 1.944, "bader_charge_e": -2.39, "born_charge_11_33_e": [-2.65, -2.87]}}, "mean_stress_in_the_plane_GPa": 9.9, "effective_polar_frequency_11_33_per_cm": [569, 498], "ions'_part_of_the_permittivity_33": {"linear": 7.42, "between fields of ±1 MV/cm": 7.41}, "with_the_ions_clamped": {"e33_C_per_m2": -0.31, "C33_GPa": 373}, "ions'_part_of_e33_C_per_m2": {"linear": 2.81, "between strains of ±0.5%": 2.81}}}}, "changes": {"from": "AlN with Ca on 8.33% of the cation sites and Zr on 8.33% of the cation sites, as a (0001) film at 0% biaxial strain", "the wurtzite phase's static permittivity along c": {"r²SCAN+rVV10": 1.09, "r²SCAN": 1.03, "PBEsol": 1.41, "LDA": 1.42, "methods_agree_on_the_sign": "yes"}, "the wurtzite phase's e33, in C/m²": {"r²SCAN+rVV10": 0.77, "r²SCAN": 0.74, "PBEsol": 0.88, "LDA": 0.9, "methods_agree_on_the_sign": "yes"}, "the wurtzite phase's d33 with its plane clamped, in pm/V": {"r²SCAN+rVV10": 5.35, "r²SCAN": 5.11, "PBEsol": 7.12, "LDA": 7.16, "methods_agree_on_the_sign": "yes"}, "the wurtzite phase's thickness coupling kt², in %": {"r²SCAN+rVV10": 11.1, "r²SCAN": 10.6, "PBEsol": 13.6, "LDA": 14.0, "methods_agree_on_the_sign": "yes"}, "the wurtzite phase's C33, in GPa": {"r²SCAN+rVV10": -68, "r²SCAN": -66, "PBEsol": -70, "LDA": -75, "methods_agree_on_the_sign": "yes"}}, "r²SCAN+rVV10_structure_of_the_wurtzite_phase": {"cell_A": [[9.908, 0.0, 0.0], [0.0, 11.441, 0.0], [0.0, 0.0, 9.832]], "fractional_positions": {"Al": "0.0014 0.9991 0.0004; 0.1633 0.2463 0.9973; 0.0003 0.1618 0.2507; 0.1589 0.4064 0.2490; 0.9958 0.9987 0.5034; 0.1589 0.2505 0.5028; 0.9973 0.1657 0.7502; 0.1596 0.4079 0.7527; 0.0081 0.5038 0.9949; 0.1581 0.7556 0.0003; 0.0020 0.6718 0.2559; 0.1564 0.9238 0.2510; 0.9946 0.5003 0.5089; 0.1513 0.7588 0.5064; 0.9972 0.6693 0.7510; 0.1595 0.9210 0.7561; 0.3288 0.9976 0.9994; 0.5008 0.2528 0.0051; 0.3299 0.1740 0.2461; 0.5042 0.4032 0.2485; 0.5028 0.2438 0.4979; 0.3322 0.1570 0.7550; 0.3297 0.4913 0.0131; 0.4959 0.7527 0.9969; 0.5072 0.9279 0.2569; 0.5133 0.7566 0.5091; 0.4965 0.9168 0.7528; 0.8323 0.2497 0.9921; 0.6682 0.1588 0.2563; 0.6734 0.9966 0.5068; 0.8343 0.2466 0.5051; 0.6652 0.1662 0.7458; 0.8393 0.4194 0.7565; 0.6626 0.4994 0.9954; 0.8468 0.7525 0.9967; 0.8369 0.9245 0.2571; 0.6782 0.5015 0.5102; 0.8376 0.7526 0.5074; 0.6783 0.6730 0.7549; 0.8427 0.9151 0.7505", "Ca": "0.3311 0.0072 0.4886; 0.5056 0.4038 0.7444; 0.3297 0.6683 0.7469; 0.6687 0.0023 0.9820", "Zr": "0.3262 0.6732 0.2328; 0.3280 0.4886 0.4820; 0.8396 0.4122 0.2376; 0.6716 0.6741 0.2392", "N": "0.9970 0.0042 0.1944; 0.1578 0.2481 0.1903; 0.9970 0.1646 0.4456; 0.1378 0.4095 0.4395; 0.9986 0.0056 0.6962; 0.1618 0.2447 0.6989; 0.9969 0.1659 0.9445; 0.1668 0.4135 0.9496; 0.0146 0.5102 0.1906; 0.1506 0.7614 0.1952; 0.9960 0.6623 0.4483; 0.1379 0.9086 0.4372; 0.0013 0.4993 0.7031; 0.1387 0.7652 0.6951; 0.0037 0.6641 0.9456; 0.1635 0.9180 0.9537; 0.3313 0.0039 0.2060; 0.5056 0.2426 0.1990; 0.3280 0.2062 0.4322; 0.5243 0.4115 0.4497; 0.3259 0.9950 0.7188; 0.4953 0.2146 0.6828; 0.3328 0.1684 0.9528; 0.4946 0.4199 0.9767; 0.3304 0.4828 0.2188; 0.5004 0.7676 0.1933; 0.3328 0.6787 0.4547; 0.5258 0.9080 0.4451; 0.3076 0.4811 0.6797; 0.5283 0.7590 0.6971; 0.3278 0.6601 0.9925; 0.4741 0.9038 0.9429; 0.6723 0.0002 0.2135; 0.8335 0.2367 0.1914; 0.6725 0.1644 0.4498; 0.8351 0.4154 0.4494; 0.6739 0.9990 0.7076; 0.8347 0.2545 0.6977; 0.6642 0.1989 0.9334; 0.8385 0.4206 0.9593; 0.6585 0.4955 0.1934; 0.8492 0.7591 0.1946; 0.6738 0.6643 0.4492; 0.8355 0.9147 0.4522; 0.6946 0.5142 0.7006; 0.8375 0.7512 0.6989; 0.6698 0.6688 0.9604; 0.8621 0.9040 0.9388"}}, "run_times": ["one phase's search with PET-MAD, and its r²SCAN+rVV10 relaxations in our DFT code, 2 runs (96 atoms): 150 to 359 s each on 4 vCPUs (AMD EPYC).", "one phase's r²SCAN+rVV10 relaxations in our DFT code as a clamped film, with starts and steps from PET-MAD (96 atoms): 100 s on 8 vCPUs (AMD EPYC).", "r²SCAN+rVV10 relaxations and responses to fields and strains, for 1 phase, in our DFT code (96 atoms): 670 s on 16 vCPUs (AMD EPYC).", "the phases relaxed again in r²SCAN, in our DFT code, with steps from PET-MAD (96 atoms): 70 s on 8 vCPUs (Intel Xeon).", "r²SCAN relaxations and responses to fields and strains, for 1 phase, in our DFT code (96 atoms): 1,263 s on 16 vCPUs (Intel Xeon).", "the phases relaxed again in PBEsol, in our DFT code, with steps from PET-MAD (96 atoms): 117 s on 8 vCPUs (Intel Xeon).", "PBEsol relaxations and responses to fields and strains, for 1 phase, in our DFT code (96 atoms): 433 s on 16 vCPUs (Intel Xeon).", "the phases relaxed again in LDA, in our DFT code, with steps from PET-MAD (96 atoms): 209 s on 8 vCPUs (Intel Xeon).", "LDA relaxations and responses to fields and strains, for 1 phase, in our DFT code (96 atoms): 646 s on 16 vCPUs (Intel Xeon).", "HSE06 single points in our DFT code, with a search for lower electronic states (96 atoms): 11 s on one H100."]}